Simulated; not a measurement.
{"formula": "CaV2O6", "space_group": "C2/m", "property": "point defect", "of": {"defect": "Mo on V's site"}, "method": {"name": "HSE06 supercell at one k-point, with the atoms held where r²SCAN left them after a search in PBEsol, and corrected for its size", "program": "VASP 6.6.1, with our DFT code for the band gap and the permittivities, and pydefect 0.10.1 for the correction"}, "notes": ["Charges from +1 to −1 were calculated, in a supercell of 54 atoms whose images lie 9.5 Å apart. There, at one mean-value k-point, away from Γ, VASP relaxed eleven defect structures with PBEsol, and then, with r²SCAN, the best at each charge that the defect held. A relaxation stops, often at its first step in the second functional, once it is predicted to gain under 4 meV more in the first or 8 meV in the second, and that gain is counted. One that runs out of steps may have up to 50 meV left. The size correction (after Kumagai and Oba) uses a static permittivity of 7.4 to 17.5 by axis.", "Only the nearest neighbours are listed, so longer bonds may be left out.", "In such a compound of V, HSE06's gap may be too wide as well as too narrow, and the levels' depths err with it.", "The remaining notes are on the crystal's structure and ground state.", "A crystal with this formula and space group has been made, but this one began from another, predicted structure, and needn't have the same arrangement of atoms.", "In our tests on thirteen oxides of pentavalent V, the gap in r²SCAN was from 13% narrower than the measured one to 30% wider, and more often wider."], "caution": "Some of these results are doubtful; see the notes after them.", "values": {"host_band_gap_eV": 4.51, "stable_charges": [1, 0], "transition_levels": [{"charges": "+1/0", "above_valence_band_eV": 3.47, "below_conduction_band_eV": 1.04}]}, "structure": {"cell": {"a": 10.111, "b": 3.636, "c": 7.131, "beta": 103.51}, "sites": [["Ca", "2a", 0, 0, 0], ["V", "4i", 0.2362, 0, 0.6712], ["O", "4i", 0.0901, 0, 0.7282], ["O", "4i", 0.246, 0, 0.3964], ["O", "4i", 0.36, 0, 0.874]], "relaxed_in": "r²SCAN", "starting_structure": "a calculated one from the Alexandria database"}, "ground_state": {"method": "r²SCAN", "program": "our DFT code", "energy_above_hull_meV_per_atom": 0, "magnetic_order": "none"}, "notes_on_the_results": {"notes": ["VASP then ran HSE06 on two of the defect's structures and on the perfect cell, with the atoms held. Those are the states that were stable in r²SCAN or might become so, with any other spin that lay lowest in PBEsol but that neither of the two could hold, and the hybrid hasn't tested any other charge. The valence-band top is the perfect cell's highest level, moved by r²SCAN's step from its k-point to the true top, and the gap of 4.5 eV is HSE06's by our DFT code.", "As the Fermi level rises through the gap, the defect's charge goes from +1 to 0. (+1/0) lies 3.47 eV above the valence-band top and 1.04 eV below the conduction-band bottom. No negative state was found to be stable in the gap.", "Counting from the valence-band top, the study from r²SCAN's energies, in the same gap, has (+1/0) at 3.32 eV.", "At a charge of +1, it has 5 O at 1.69 to 2.03 Å, where V had 5 O at 1.62 to 1.99 Å. At a charge of 0, with one unpaired electron and 55% of the atoms' spin on one Mo, it has 5 O at 1.72 to 2.03 Å, where V had 5 O at 1.62 to 1.99 Å.", "At a charge of 0, HSE06 leaves a force of 1.2 eV/Å, net of any in the perfect cell, on an atom, so that state might gain up to some tenths of an eV by relaxing.", "Where Mo has a partly filled d or f shell, its levels are less sure, since its structures and spins come from semilocal functionals, and a hybrid too can misplace such a shell. At a charge of −1 the extra electrons spread widely from each of the search's usual starting structures that settled in PBEsol, whose conduction band lies too low. A DX centre isn't ruled out."], "on_the_method": {"known_error": "Twenty donors' levels were 0.13 eV from measured ones on average, but the eight deeper than 0.1 eV were 0.3 off and the worst 1.2."}}, "run_times": {"this_property": ["Our DFT code, r²SCAN single point (9 atoms, 100 k-points): 7 s on 4 vCPUs (AMD EPYC).", "Our DFT code, HSE06 single point with band energies (9 atoms, 50 k-points, bands at 4 k-points): 43 s on 16 vCPUs (AMD EPYC).", "Our DFT code, r²SCAN single point with band energies (9 atoms, 162 k-points, bands at 4 k-points): 7 s on 4 vCPUs (AMD EPYC).", "Our DFT code, r²SCAN DFPT Γ-point phonons, permittivity and Born charges with their ground state (9 atoms, 100 k-points, further k-points of its own for the field's response): 17 s on 16 vCPUs (AMD EPYC).", "pydefect, finite-size charge corrections, 13 runs: 2 to 3 s each on 4 vCPUs (AMD EPYC), summing to 27 s.", "Its runs, timed or not, include those on the perfect crystal, and the semilocal search for the defect's structures."]}}